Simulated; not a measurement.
{"material": "amorphous Zn₅₆In₂₄Si₂₀ oxide", "nominal_atomic_percent": {"In": 10.34, "O": 56.9, "Si": 8.62, "Zn": 24.14}, "how_its_cells_were_made": "The learned potential PET-MAD-S 1.6 cooled 6 melts of about 98 atoms (starting temperature 3500 to 3900 K) at 76 to 85 K/ps, with its pressure corrected to DFT's, to 45% of their starting temperature, and then to 300 K in a few ps. VASP, in r²SCAN+rVV10 without spin, then relaxed each glass's atoms and volume at 0 K. Springs kept the hot anions from pairing. So fast a quench leaves more disorder than a real glass has, and the composition may really crystallise or unmix.", "cell": "Number 6 of 6. One cell's values scatter about the glass's.", "atoms_in_the_cell": {"In": 10, "O": 54, "Si": 8, "Zn": 23}, "structure": {"method": "A learned potential's quench, last relaxed in r²SCAN+rVV10 by our DFT code.", "cubic_cell_side_angstrom": 10.639, "positions_angstrom": {"In": [[2.59, 7.26, 7.85], [1.73, 5.98, 1.63], [4.48, 8.31, 0.36], [6.65, 5.93, 6.36], [8.19, 1.16, 3.94], [7.58, 2.78, 0.56], [6.15, 5.3, 1.67], [9.96, 7.1, 7.86], [9.86, 0.29, 1.36], [5.75, 0.14, 2.18]], "O": [[2.69, 6.65, 3.5], [6.97, 4.1, 5.54], [4.69, 4.72, 3.13], [7.38, 1.52, 9.56], [4.1, 8.4, 8.85], [5.3, 3.92, 0.25], [7.69, 1.0, 1.81], [10.19, 5.2, 4.24], [8.64, 8.27, 4.37], [9.19, 2.91, 7.8], [6.01, 9.64, 0.46], [0.78, 8.02, 1.74], [7.53, 6.53, 2.76], [8.01, 4.63, 10.29], [0.59, 4.62, 9.31], [9.57, 10.21, 10.09], [9.34, 8.86, 6.9], [4.96, 6.45, 5.03], [2.85, 0.12, 7.02], [3.11, 5.33, 8.5], [1.64, 3.63, 7.07], [10.3, 5.51, 1.31], [2.47, 10.16, 10.48], [3.94, 2.6, 6.12], [8.83, 7.48, 9.68], [9.74, 2.29, 0.4], [9.11, 2.48, 5.24], [0.98, 6.49, 6.76], [5.92, 6.3, 8.24], [5.75, 6.67, 0.22], [8.58, 8.71, 1.68], [2.81, 4.69, 5.02], [6.23, 1.5, 7.2], [9.94, 0.29, 3.38], [0.93, 8.27, 8.79], [1.81, 9.81, 4.65], [2.07, 3.98, 1.34], [6.81, 8.09, 6.21], [3.3, 8.23, 6.17], [6.86, 9.83, 8.5], [7.69, 10.5, 5.5], [2.75, 2.91, 9.32], [6.34, 8.91, 3.21], [7.5, 3.86, 2.44], [1.45, 2.31, 4.97], [3.54, 9.49, 2.09], [4.76, 0.84, 9.13], [8.68, 5.61, 7.15], [4.01, 1.28, 1.39], [6.03, 1.58, 3.85], [4.43, 10.14, 4.98], [0.32, 0.95, 7.97], [1.44, 0.61, 1.93], [2.87, 7.01, 0.23]], "Si": [[1.97, 4.15, 8.61], [6.31, 0.72, 8.65], [8.18, 9.01, 5.77], [3.02, 9.77, 5.76], [2.85, 0.15, 1.3], [2.51, 3.23, 5.73], [7.77, 8.14, 2.98], [3.85, 5.65, 4.17]], "Zn": [[7.69, 2.56, 6.7], [0.34, 3.7, 0.56], [7.8, 9.35, 10.3], [3.73, 1.96, 7.94], [9.26, 4.44, 8.87], [9.67, 7.3, 0.84], [1.98, 8.67, 3.12], [3.59, 3.05, 0.6], [4.72, 5.34, 9.62], [5.82, 8.32, 7.99], [1.04, 5.98, 4.99], [1.45, 8.47, 10.62], [7.32, 6.31, 9.65], [5.3, 8.41, 4.82], [3.32, 10.18, 8.77], [10.53, 9.85, 8.28], [1.05, 0.84, 3.86], [6.14, 3.5, 3.91], [5.29, 1.09, 5.57], [9.04, 5.12, 2.74], [10.58, 2.03, 6.49], [9.52, 1.5, 9.19], [9.14, 4.42, 5.6]]}}, "density": {"method": "The volume that VASP's r²SCAN+rVV10 gave after the learned potential's quench.", "known_error": "It was 4% from the measured density (root mean square) in 45 oxide glasses and dense films.", "g_per_cm3": 5.16}, "thermal_conductivity": {"method": "Calculated by the harmonic theory of Allen and Feldman, in r²SCAN+rVV10 without spin, by our plane-wave PAW DFT code. That relaxed the cell's atoms again at its volume, to 0.003 eV/Å, and found its force constants by perturbation theory, at 500 eV and Γ. They were interpolated to 4×4×4 wavevectors, with the long-ranged forces of the Born charges. A mode's diffusivity sums its couplings to the others by the heat flux, and we gave that sum's delta function a Gaussian's standard deviation of 1.1 meV, which is four spacings of the lower half of the modes. The modes have Bose–Einstein statistics, and the structure is frozen at every temperature. Anharmonicity, the long free paths of sound waves, any electrons' heat and a film's interfaces are left out.", "known_error": "It usually reads low, and it failed its check on films. For about 55 bulk oxide glasses at room temperature, it gave a median 0.8 of the measured value, and 0.65 to 1.1 for eight in ten. About a quarter of those were measured as diffusivities, which we multiplied by our own heat capacities. For 19 oxide and nitride films the median was 0.8 too, but that range was 0.5 to 1.6, and it predicted the changes between one laboratory's films no better than assuming none. In–Zn and In–Ga–Zn oxides read 0.45 to 0.75, and no oxide of Hf or Zr could be checked. Other temperatures are nearly unchecked, and the cold values can be much lower still, as Si₃N₄'s was at 100 K.", "cautions": ["Some of these results are doubtful; see the notes after them."], "at_300_k_w_per_m_k": 0.679, "along_x_y_and_z_at_300_k_w_per_m_k": [0.644, 0.694, 0.7], "by_temperature_w_per_m_k": {"100 K": 0.415, "150 K": 0.526, "200 K": 0.598, "250 K": 0.646, "300 K": 0.679, "400 K": 0.721, "500 K": 0.744, "600 K": 0.757}, "notes_on_the_results": {"cautions": ["In this cell, some interpolated modes away from Γ are imaginary, and are left out."]}}, "dielectric_response": {"method": "Perturbation theory in r²SCAN+rVV10 by our DFT code, on a shifted 2×2×2 mesh, with the ions' part from the harmonic modes at Γ. One soft mode can dominate that part in a cell.", "known_error": "These weren't themselves checked against measurements. In 356 oxide cells both constants were a median 2% above those of a method in VASP, whose static constant erred by about 25% against measured oxides. That one was 1.6 to 1.8 times too high for five of nine films with much La or Zr, and only 0.4 to 0.6 of the four highest measured constants, those of Nb₂O₅, SrTa₂O₆, LaLuO₃ and a bismuth borate.", "electronic_dielectric_constant": 3.66, "static_dielectric_constant": 11.4, "mean_born_charges_e": {"In": 3.1, "O": -1.94, "Si": 3.25, "Zn": 2.08}}, "run_times": ["r²SCAN+rVV10 relaxation, perturbation theory with a field and Allen–Feldman sums in our DFT code (95 atoms): 635 s on 16 vCPUs (AMD EPYC)."]}